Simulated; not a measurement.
{"formula": "ZnS", "space_group": "P6_3mc", "property": "point defect", "of": {"defect": "Li on Zn's site", "site": ["Zn", "2b", "1/3", "2/3", 0.1001]}, "method": {"name": "r²SCAN supercell at one k-point, searched from several starting structures in PBEsol, corrected for its size, and set against HSE06's band edges", "program": "VASP 6.6.1, with our DFT code for the band edges and the permittivity, and pydefect 0.10.1 for the correction", "known_error": "Twenty-four acceptors' levels were 0.26 eV from measured ones on average, and mostly too deep; formation energies were 0.5 eV off for Schottky and Frenkel pairs, nearly all in halides, and a like calculation of neutral oxygen vacancies was 0.8 eV off."}, "notes": ["Charges from +1 to −1 were calculated, in a supercell of 180 atoms whose images lie 11.4 Å apart. There, at one mean-value k-point, away from Γ, VASP relaxed eleven defect structures with PBEsol, and then, with r²SCAN, the best at each charge that the defect held. A relaxation stops, often at its first step in the second functional, once it is predicted to gain under 4 meV more in the first or 8 meV in the second, and that gain is counted. One that runs out of steps may have up to 50 meV left. The size correction (after Kumagai and Oba) uses a static permittivity of 8.5 to 8.6 by axis. Of three sites it is on the one that is lowest at a charge of −1, by 0.01 and 0.01 eV in PBEsol. Its other charges were started only there, and on another site its levels may differ. Of the five sites that Zn has, only three were calculated.", "The remaining notes are on the crystal's structure and ground state.", "The gap in r²SCAN is typically 20 to 30% too narrow, by our tests."], "caution": "Some of these results are doubtful; see the notes after them.", "values": {"host_band_gap_eV": 3.38, "stable_charges": [0, -1], "further_charges_may_be_stable": true, "transition_levels": [{"charges": "0/-1", "above_valence_band_eV": null, "below_conduction_band_eV": null}], "formation_energy_with_fermi_level_at_valence_band_top_eV": {"+1": 1.37, "0": null, "-1": 1.52}, "formation_energy_with_fermi_level_in_mid_gap_eV": -0.17, "growth_for_these_energies": {"favours_the_defect": "most", "chemical_potentials_from_elements_at_0_K_eV": {"Li": -2.27, "Zn": -1.96}, "in_equilibrium_with": ["elemental S", "solid Li₂S from the Materials Project"]}}, "structure": {"cell": {"a": 3.811, "c": 31.137}, "sites": [["Zn", "2a", 0, 0, 0], ["Zn", "2a", 0, 0, 0.2002], ["Zn", "2b", "1/3", "2/3", 0.1001], ["Zn", "2b", "1/3", "2/3", 0.4001], ["Zn", "2b", "1/3", "2/3", 0.8001], ["S", "2a", 0, 0, 0.0749], ["S", "2a", 0, 0, 0.2751], ["S", "2b", "1/3", "2/3", 0.1752], ["S", "2b", "1/3", "2/3", 0.475], ["S", "2b", "1/3", "2/3", 0.8751]], "relaxed_in": "r²SCAN", "starting_structure": "a measured one from the Crystallography Open Database"}, "ground_state": {"method": "r²SCAN", "program": "our DFT code", "energy_above_hull_meV_per_atom": 0, "magnetic_order": "none"}, "notes_on_the_results": {"notes": ["Aligned by the mean electrostatic potential, HSE06's valence-band top lies 0.46 eV below r²SCAN's, and its conduction-band bottom 0.20 eV above r²SCAN's, whose gap is 2.72 eV with the supercell's settings. Unless it is said below, a deep level stays put while those edges move, so its depth changes by that edge's shift.", "The level (0/−1) isn't settled: at a charge of 0, the search for a trapped hole found only one that has at most a quarter of its orbital on any one atom, and whose depth this method can't give. Such a carrier can still be a small polaron that one atom shares with its neighbours. By r²SCAN or r²SCAN+rVV10, with the self-interaction taken out, most that we examined had over two thirds of their orbital on seven atoms. Whatever that state's energy, the charges +1 and −1 cross 0.08 eV above the valence-band top and 3.30 eV below the conduction-band bottom, so the acceptor level is at least that deep. It isn't known whether the defect can turn positive.", "At a charge of −1, it has 4 S at 2.37 Å, where Zn had 4 S at 2.34 Å.", "At a charge of +1 it or the atoms near it can rearrange, but the best such structure that was found misses being stable by 0.03 eV where it comes nearest: it has 4 S at 2.26 to 2.39 Å, where Zn had 4 S at 2.34 Å, and lies 0.5 Å off the site, and 2 S atoms have moved 0.9 Å off their sites, and two S have formed a bond of 2.12 Å.", "These further numbers aren't settled. A state at a charge of 0 isn't counted, since a carrier might trap itself more deeply. If it is counted, then by r²SCAN's own states, at +1, 0 and −1, (+1/0) lies 0.05 eV above the valence-band top, and (0/−1) lies 0.11 eV above the valence-band top. A carrier in a wide orbital is counted from its band edge there, and moves with it from r²SCAN to HSE06. The energy of a hole in a wide orbital depends on the cell. At its one k-point, the perfect crystal's highest filled level lies 0.11 eV below the valence-band top. At a charge of 0 the search for a trapped hole found one that is bound by 0.43 eV, but only 24% of it lies on its leading atom. The distortion that traps the hole costs 0.27 eV, so that its light would peak at 2.68 eV.", "These numbers aren't settled, and are only for information. With the Fermi level at the valence-band top, the formation energy came out at 1.34 eV or less at a charge of 0. A bound isn't a run's energy, but that of the next charge with a weakly bound carrier added.", "With the Fermi level less than 1.86 eV below the conduction-band bottom its energy is below zero, so it would form until it had pushed the Fermi level back.", "Only the nearest neighbours are listed, so longer bonds may be left out. HSE06 often makes so wide a gap too narrow, by a few tenths of an eV or, in the widest, by over 2 eV, so levels may lie further from one edge or both than is given, and one just inside the true gap may be missed. The edges' error also passes into the formation energies of charged states, and of those with a shallow or localised carrier.", "Another form of this crystal is 1 meV per atom lower, so this one may be unstable to a distortion that this supercell can't hold."]}, "run_times": {"this_property": ["Our DFT code, r²SCAN single point (20 atoms, 36 k-points): 9 s on 4 vCPUs (AMD EPYC).", "Our DFT code, HSE06 single point (20 atoms, 36 k-points): 36 s on 16 vCPUs (AMD EPYC).", "Our DFT code, r²SCAN single point with band energies (20 atoms, 64 k-points, bands at 4 k-points): 15 s on 4 vCPUs (AMD EPYC).", "Our DFT code, r²SCAN DFPT Γ-point phonons, permittivity and Born charges with their ground state (20 atoms, 49 k-points, further k-points of its own for the field's response): 92 s on 16 vCPUs (AMD EPYC).", "pydefect, finite-size charge corrections, 17 runs: 2 to 6 s each on 4 vCPUs, summing to 64 s.", "Its runs, timed or not, include those on the perfect crystal, and any on an element, but not those behind its hull of competing phases."]}}